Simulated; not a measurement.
{"material": "R-3m Ti₅Al₂C₃(0001) on P4₂/mnm IrO₂(101)", "family": "joints between two conductors", "design": {"substrate": "IrO2", "film": "Ti5Al2C3", "fit": 1}, "method": "One abrupt interface between two stoichiometric slabs in vacuum, at 0 K, with the film strained to the substrate. Indices are on the axes of each space group's standard setting. Each crystal was relaxed beforehand in r²SCAN+rVV10 in VASP. The learned potential PET-MAD ranked its faces and endings, and with D3 chose the arrangement, and but for magnetic metals and some other magnets set the film's thinning and inner displacements and each slab's far face, which DFT holds as they are. r²SCAN+rVV10 in our DFT code (PAW, 480 eV, dipole correction) relaxed up to 6 Å on each side of the interface, and the same atoms of each slab alone, for up to three pairs of endings. The values are those of the pair with the highest work of separation less the cost of its two cuts, which is the potential's less what the bare slabs gain in DFT.", "check_against_measurements": {"summary": "The works were compared with published values for 30 pairs. The 6 pairs of solid elements, whose values rest on estimated surface energies, were 0.27 J/m² off (root mean square), but the 24 of a metal on a carbide, nitride or boride, mostly measured as liquid drops and then raised by 28% (the median by which the solid metals' calculated surface energies exceed their liquids' measured surface tensions), were 1.3 J/m² too high on average, and their differences hardly beat predicting none (1.15 against 1.26 J/m²). The work functions of 41 faces, nearly all of elements, were 0.31 eV off, and 0.11 eV too low on average. Works between other compounds, and the distance, are unchecked. About a fifth of the library was added after this comparison: most of its magnets, ordered alloys and semimetals, every crystal of over 24 atoms, and those with Pr, Nd or a noble gas.", "properties": {"work of separation": {"bar": "missed, with an error in a change of 1.18 J/m², against a bar of 0.45 and 1.44 for predicting no change", "least_change_taken_as_resolved": "1.45 J/m²"}, "contact potential": {"bar": "missed, with an error in a change of 0.41 eV, against a bar of 0.30 and 0.82 for predicting no change", "least_change_taken_as_resolved": "0.45 eV"}}}, "warnings": ["Nothing tests how far the two crystals would react in time, or whether this interface could be grown. Other faces, endings or oxygen contents can give very different values."], "substrate": {"formula": "IrO2", "space_group": "P4_2/mnm", "lattice_lengths_A": [4.47, 4.47, 3.159], "face": "(101)", "cells_in_the_ending": 1, "outer_planes_before_relaxing": "O₂, Ir₂ at 0.8 Å, O₂ at 1.6 Å, O₂ at 2.6 Å", "on_the_relaxed_bare_face": "each element's outermost atom lies at a depth of 0.0 Å for O and 0.8 Å for Ir", "bare_work_function_eV": 5.38}, "film": {"formula": "Ti5Al2C3", "space_group": "R-3m", "lattice_lengths_A": [3.061, 3.061, 48.44], "face": "(0001)", "cells_in_the_ending": 1, "outer_planes_before_relaxing": "Ti, C at 1.1 Å, Ti at 2.4 Å", "on_the_relaxed_bare_face": "each element's outermost atom lies at a depth of 0.0 Å for Ti, 1.0 Å for C and 7.0 Å for Al", "note": "The lattice lengths are the unstrained crystal's, and the bare levels the strained film's.", "bare_work_function_eV": 4.82}, "fit": "6 cells of Ti₅Al₂C₃(0001) on 2 of IrO₂(101), with [10-10] along [10-1], in 48.9 Å² and 120 atoms; the film is strained by +3.2% and −2.6% in the plane and +0.0% along its normal", "values": {"work_of_separation_J_per_m2": 6.13, "shortest_distance_across_A": 1.92, "contact_potential_eV": -0.57}, "standard_errors": {}, "definitions": {"work_of_separation_J_per_m2": "The energy to part the interface into two relaxed slabs, with the film still strained.", "shortest_distance_across_A": "The shortest distance between an atom of the substrate and one of the film.", "contact_potential_eV": "The film's work function less the substrate's, on the bare faces that join."}, "search": ["the learned potential PET-MAD, with D3's dispersion, relaxed 48 placings of 3 pairs of endings, and has a work of separation of 6.63 J/m² for this one", "IrO₂ ends, before relaxing and in one cell of its face, in O₂, Ir₂ at 0.8 Å, O₂ at 1.6 Å, O₂ at 2.6 Å", "Ti₅Al₂C₃ ends, before relaxing and in one cell of its face, in Ti, C at 1.1 Å, Ti at 2.4 Å"], "other_endings": [], "bonding": "shortest distance across 1.92 Å (Ti–O, the film's atom first); contacts within 1.17 times their covalent radii and 0.7 Å of both atoms' shortest: Ti–O 20.4 per nm² at 1.92–2.33 Å, Ti–Ir 4.1 per nm² at 2.48 Å", "structure": {"cell_A": [[0.0, 5.474, 0.0], [-8.94, 0.0, 0.0], [0.0, 0.0, 40.32]], "symbols": "O O Ir Ir O O O O Ir Ir O O O O Ir Ir O O O O Ir Ir O O O O Ir Ir O O O O Ir Ir O O O O Ir Ir O O O O Ir Ir O O O O Ir Ir O O O O Ir Ir O O Al Ti C Ti Al Ti C Ti C Ti Al Ti C Ti Al Ti C Ti C Ti Al Ti C Ti Al Ti C Ti C Ti Al Ti C Ti Al Ti C Ti C Ti Al Ti C Ti Al Ti C Ti C Ti Al Ti C Ti Al Ti C Ti C Ti", "substrate_atoms": 60, "positions_from_the_learned_potential_A": [[-3.1, 0.69, 6.55], [-3.61, 3.43, 6.55], [-4.36, 1.89, 7.35], [-2.35, 4.62, 7.35], [-1.37, 2.98, 8.12], [-0.87, 0.24, 8.12], [-3.06, 4.37, 9.16], [-3.64, 1.63, 9.16], [-4.49, 0.0, 9.91], [-2.22, 2.74, 9.91], [-1.39, 1.12, 10.72], [-0.85, 3.85, 10.72], [-3.09, 2.52, 11.71], [-3.62, 5.26, 11.71], [-4.47, 3.65, 12.51], [-2.24, 0.91, 12.51], [-1.4, 4.75, 13.29], [-0.83, 2.01, 13.29], [-3.09, 0.7, 14.3], [-3.61, 3.44, 14.3], [-4.49, 1.83, 15.08], [-2.21, 4.56, 15.08], [-1.37, 2.96, 15.82], [-0.85, 0.22, 15.8], [-3.01, 4.35, 16.92], [-3.68, 1.61, 16.92], [-4.37, 5.44, 17.78], [-2.33, 2.7, 17.78], [-1.64, 0.91, 18.46], [-0.9, 3.87, 18.68], [-7.57, 0.69, 6.55], [-8.08, 3.43, 6.55], [-8.83, 1.89, 7.35], [-6.82, 4.62, 7.35], [-5.84, 2.98, 8.12], [-5.34, 0.24, 8.12], [-7.53, 4.37, 9.16], [-8.11, 1.63, 9.16], [-0.02, 0.0, 9.91], [-6.69, 2.74, 9.91], [-5.86, 1.12, 10.72], [-5.32, 3.85, 10.72], [-7.56, 2.52, 11.71], [-8.09, 5.26, 11.71], [0.0, 3.65, 12.51], [-6.71, 0.91, 12.51], [-5.88, 4.75, 13.29], [-5.31, 2.02, 13.29], [-7.55, 0.71, 14.31], [-8.09, 3.45, 14.31], [-0.01, 1.84, 15.1], [-6.7, 4.57, 15.1], [-5.85, 2.95, 15.81], [-5.33, 0.22, 15.82], [-7.47, 4.46, 16.97], [-8.17, 1.72, 16.97], [-8.88, 0.09, 17.82], [-6.77, 2.83, 17.81], [-5.8, 1.13, 18.67], [-5.06, 3.65, 18.45], [-5.58, 2.77, 33.77], [-4.09, 3.71, 31.54], [-4.09, 1.89, 30.38], [-5.58, 2.81, 29.24], [-4.09, 3.73, 26.99], [-5.59, 2.81, 24.7], [-4.09, 1.89, 23.63], [-4.07, 3.73, 22.28], [-5.59, 2.8, 21.06], [-4.16, 1.97, 19.73], [-8.56, 2.77, 33.77], [-7.07, 3.71, 31.54], [-7.07, 1.89, 30.38], [-8.56, 2.81, 29.24], [-7.08, 3.73, 26.99], [-8.57, 2.81, 24.7], [-7.07, 1.88, 23.65], [-7.06, 3.7, 22.37], [-8.55, 2.76, 21.14], [-7.1, 1.78, 20.03], [-7.07, 0.03, 33.77], [-5.58, 0.97, 31.54], [-5.58, 4.63, 30.38], [-7.07, 0.07, 29.24], [-5.58, 1.0, 26.99], [-7.08, 0.07, 24.7], [-5.57, 4.62, 23.64], [-5.56, 0.98, 22.34], [-7.09, 0.02, 21.14], [-5.6, 4.67, 19.96], [-2.6, 2.77, 33.77], [-1.11, 3.71, 31.54], [-1.11, 1.89, 30.38], [-2.6, 2.81, 29.24], [-1.11, 3.73, 26.99], [-2.61, 2.81, 24.7], [-1.13, 1.89, 23.64], [-1.14, 3.72, 22.34], [-2.62, 2.83, 21.02], [-1.1, 1.93, 19.96], [-1.11, 0.03, 33.77], [-8.56, 0.97, 31.54], [-8.56, 4.63, 30.38], [-1.11, 0.07, 29.24], [-8.56, 1.0, 26.99], [-1.12, 0.07, 24.7], [-8.57, 4.61, 23.65], [-8.58, 0.96, 22.37], [-1.11, 0.06, 21.07], [-8.54, 4.52, 20.03], [-4.09, 0.03, 33.77], [-2.6, 0.97, 31.54], [-2.6, 4.63, 30.38], [-4.09, 0.07, 29.24], [-2.6, 1.0, 26.99], [-4.1, 0.07, 24.7], [-2.61, 4.63, 23.63], [-2.63, 0.99, 22.28], [-4.09, 0.1, 21.02], [-2.54, 4.71, 19.73]], "relaxed_positions_A": [[-3.1, 0.69, 6.55], [-3.61, 3.43, 6.55], [-4.36, 1.89, 7.35], [-2.35, 4.62, 7.35], [-1.37, 2.98, 8.12], [-0.87, 0.24, 8.12], [-3.06, 4.37, 9.16], [-3.64, 1.63, 9.16], [-4.49, 0.0, 9.91], [-2.22, 2.74, 9.91], [-1.39, 1.12, 10.72], [-0.85, 3.85, 10.72], [-3.09, 2.52, 11.71], [-3.62, 5.26, 11.71], [-4.47, 3.65, 12.51], [-2.24, 0.91, 12.51], [-1.4, 4.76, 13.29], [-0.83, 2.02, 13.3], [-3.09, 0.7, 14.29], [-3.62, 3.43, 14.29], [-4.49, 1.82, 15.07], [-2.21, 4.56, 15.07], [-1.37, 2.96, 15.83], [-0.85, 0.21, 15.8], [-3.03, 4.34, 16.88], [-3.67, 1.61, 16.88], [-4.36, 5.44, 17.77], [-2.34, 2.71, 17.77], [-1.66, 0.91, 18.46], [-0.94, 3.89, 18.7], [-7.57, 0.69, 6.55], [-8.08, 3.43, 6.55], [-8.83, 1.89, 7.35], [-6.82, 4.62, 7.35], [-5.84, 2.98, 8.12], [-5.34, 0.24, 8.12], [-7.53, 4.37, 9.16], [-8.11, 1.63, 9.16], [-0.02, 0.0, 9.91], [-6.69, 2.74, 9.91], [-5.86, 1.12, 10.72], [-5.32, 3.85, 10.72], [-7.56, 2.52, 11.71], [-8.09, 5.26, 11.71], [0.0, 3.65, 12.51], [-6.71, 0.91, 12.51], [-5.87, 4.76, 13.3], [-5.31, 2.02, 13.29], [-7.55, 0.71, 14.3], [-8.09, 3.45, 14.3], [-0.01, 1.84, 15.09], [-6.69, 4.57, 15.09], [-5.86, 2.94, 15.8], [-5.34, 0.22, 15.83], [-7.48, 4.46, 16.95], [-8.17, 1.72, 16.95], [-8.89, 0.1, 17.79], [-6.76, 2.84, 17.79], [-5.76, 1.16, 18.7], [-5.05, 3.65, 18.46], [-5.58, 2.77, 33.79], [-4.1, 3.72, 31.56], [-4.1, 1.9, 30.41], [-5.59, 2.81, 29.27], [-4.1, 3.74, 27.02], [-5.59, 2.82, 24.73], [-4.09, 1.9, 23.64], [-4.09, 3.73, 22.31], [-5.59, 2.81, 21.08], [-4.17, 1.97, 19.82], [-8.56, 2.77, 33.79], [-7.08, 3.72, 31.56], [-7.08, 1.9, 30.41], [-8.57, 2.81, 29.27], [-7.08, 3.74, 27.02], [-8.57, 2.82, 24.73], [-7.07, 1.88, 23.67], [-7.06, 3.71, 22.37], [-8.56, 2.78, 21.14], [-7.09, 1.81, 20.03], [-7.07, 0.04, 33.79], [-5.59, 0.98, 31.56], [-5.59, 4.63, 30.41], [-7.08, 0.08, 29.27], [-5.59, 1.0, 27.02], [-7.08, 0.08, 24.73], [-5.58, 4.63, 23.65], [-5.56, 0.98, 22.36], [-7.09, 0.04, 21.14], [-5.59, 4.7, 19.97], [-2.6, 2.77, 33.79], [-1.12, 3.72, 31.56], [-1.12, 1.9, 30.41], [-2.61, 2.81, 29.27], [-1.12, 3.74, 27.02], [-2.61, 2.82, 24.73], [-1.13, 1.89, 23.65], [-1.15, 3.72, 22.36], [-2.61, 2.86, 21.04], [-1.12, 1.96, 19.97], [-1.11, 0.04, 33.79], [-8.57, 0.98, 31.56], [-8.57, 4.63, 30.41], [-1.12, 0.08, 29.27], [-8.57, 1.0, 27.02], [-1.12, 0.08, 24.73], [-8.57, 4.62, 23.67], [-8.58, 0.97, 22.37], [-1.11, 0.07, 21.08], [-8.56, 4.54, 20.03], [-4.09, 0.04, 33.79], [-2.6, 0.98, 31.56], [-2.61, 4.63, 30.41], [-4.1, 0.08, 29.27], [-2.61, 1.0, 27.02], [-4.1, 0.08, 24.73], [-2.61, 4.64, 23.64], [-2.62, 1.0, 22.31], [-4.09, 0.12, 21.04], [-2.54, 4.71, 19.82]], "largest_force_eV_per_A": 0.027}, "run_times": ["structure search with the learned potential PET-MAD and D3 (120 atoms): 277 s on 16 vCPUs (AMD EPYC).", "r²SCAN+rVV10 relaxation of a slab in our DFT code, 3 runs (60 to 120 atoms): 54 to 254 s each on 16 vCPUs (AMD EPYC).", "r²SCAN+rVV10 single point of a slab in our DFT code, 3 runs (60 to 120 atoms): 33 to 179 s each on 16 vCPUs (AMD EPYC)."]}